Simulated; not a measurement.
{"formula": "SrAu12", "space_group": "I4/mmm", "property": "Bader charges", "method": {"name": "r²SCAN, with Bader's analysis of the density", "program": "our DFT code", "known_error": "In our tests on over 100 crystals, our DFT code's and VASP's mean charges of an element differed by 0.01 e in the median, and by about 0.3 e at most, in perchlorates, where our DFT code's match a calculation with all the electrons."}, "notes": ["A Bader charge is not an oxidation state: in a salt it's usually smaller, and in an alloy it also counts how the atoms share the space.", "Our own script averages the atoms' charges, and gives any maximum of the density on a bond between two like atoms of a non-metal or metalloid to those atoms.", "Electrons between the atoms, as in an electride, count as an atom's unless the density has a maximum there.", "The values leave out spin–orbit coupling."], "values": {"mean_charges_e": {"Sr": 1.53, "Au": -0.13}, "mean_basin_volumes_Å3": {"Sr": 18.2, "Au": 19.5}}, "structure": {"cell": {"a": 9.432, "c": 5.675}, "sites": [["Sr", "2a", 0, 0, 0], ["Au", "8f", 0.25, 0.25, 0.25], ["Au", "8i", 0.3491, 0, 0], ["Au", "8j", 0.2825, 0.5, 0]], "relaxed_in": "r²SCAN", "starting_structure": "a calculated one from the Alexandria database"}, "ground_state": {"method": "r²SCAN", "program": "our DFT code", "energy_above_hull_meV_per_atom": 12, "magnetic_order": "none"}, "run_times": {"this_property": ["Our DFT code, r²SCAN single point with Bader charges (13 atoms, 360 k-points): 44 s on 4 vCPUs (AMD EPYC)."]}}